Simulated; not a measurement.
{"formula": "Hf3ZnAl2", "space_group": "P4/mmm", "property": "optical response and colour of a metal", "method": {"name": "r²SCAN", "program": "dft", "known_error": "In our tests on 21 metals, its reflectance near 633 nm missed the measured one by 4 percentage points in the median, but by 19 to 28 in copper, TiN and AuAl₂, and in an earlier test by 38 in VN."}, "notes": ["The spectrum is that of independent particles, without local fields or spin–orbit coupling. The free electrons' damping isn't calculated, but taken as 0.1 eV. The transitions between bands are smeared by 0.1 eV, and their lifetimes, which would smooth peaks and dips, are left out.", "A reflectance is a flat surface's at normal incidence, and the colour is that of its mirror reflection in daylight. They and ε are means over polarisations. The film is free-standing and has that mean ε, and the sunlight is AM1.5G. The sphere is far smaller than the wavelength, and a value for a range is a mean over photon energy.", "The lowest plasmon is taken as the first energy at which ε₁ rises through zero with an ε₂ under 2, or under 5 if that zero is sharp. The strongest peak of energy loss can lie far higher. Over 8 eV ε₁ often grazes zero, so the plasmon can be many eV wide, and another zero could have counted. Its energy hasn't been tested against measurement."], "values": {"unscreened_plasma_energy_of_free_electrons_eV": 4.86, "least_unscreened_plasma_energy_over_polarisations_eV": 3.68, "polarisation_of_plasmon_and_onset": "across c", "lowest_plasmon_eV": 16.79, "interband_onset_eV": null, "reflectance_percent": {"450 nm": 48, "550 nm": 49, "633 nm": 52, "650 nm": 52}, "permittivity_at_633_nm": {"ε1": -0.49, "ε2": 16}, "interband_ε2": {"0.5 eV": 57, "0.75 eV": 36, "1 eV": 33, "1.25 eV": 27, "1.5 eV": 19, "2 eV": 16, "3 eV": 15, "5 eV": 9.4}, "plasmonic_quality_−ε1/ε2_at_633_nm": 0.03, "colour_CIELAB": {"L*": 75, "a*": 2, "b*": 1, "C*": 3}, "sunlight_absorbed_by_an_opaque_piece_percent": 42, "daylight_through_a_10_nm_film_percent": 28, "width_of_hyperbolic_range_eV": 0.0, "absorption_of_a_small_sphere_in_water_um2_per_um3": {"400 to 700 nm": 16, "700 to 1350 nm": 6.2}, "mean_interband_ε2_from_800_to_2500_nm": 32}, "structure": {"cell": {"a": 3.005, "c": 12.147}, "sites": [["Hf", "1a", 0, 0, 0], ["Hf", "2g", 0, 0, 0.3386], ["Zn", "1d", 0.5, 0.5, 0.5], ["Al", "2h", 0.5, 0.5, 0.1701]], "relaxed_in": "r²SCAN", "starting_structure": "a calculated one from the Alexandria database"}, "ground_state": {"method": "r²SCAN", "program": "dft", "energy_above_hull_meV_per_atom": 94, "magnetic_order": "none"}, "notes_on_the_results": {"notes": ["The free electrons' plasma energy is 4.86 eV (5.4 across c and 3.7 along c). The plasmon is given for light polarised across c, where the crystal conducts best. That polarisation's ε₁ first rises through zero at 2.28 eV, but with an ε₂ of 14 that is too damped to count as a plasmon. The lowest zero that is sharp, or has little loss, is the plasmon at 16.79 eV.", "For light polarised across c, the ε₂ of the transitions between bands is already over 1 at 0.3 eV, the lowest energy that is looked at, so no onset is given. A clear window, in which it stays under 1 just above the plasmon, is looked for only where the plasmon lies under 5 eV.", "At 633 nm, by axis, ε is −2.4 + 16i across c and 3.4 + 17i along c. Depending on the polarisation, it reflects 53% across c and 48% along c, a contrast of 6 points by the unrounded values.", "The absorption of a small sphere of it in water has no strong, clear peak between 0.5 and 5 eV, but rises to 54 μm² per μm³ by 5 eV. The sphere's plasmon needs ε₁ near −3.5 and a small ε₂.", "From 6.40 eV to 7.36 eV, ε₁ is negative for one polarisation and positive for another, and that is the widest of several such stretches. But to count as hyperbolic it has to be larger in size than ε₂ in both, and no such range is 0.05 eV wide. Within that stretch it comes nearest at 6.96 eV, where ε is −3.6 + 5.4i across c and 1.1 + 6.7i along c."]}, "run_times": {"this_property": ["r²SCAN single point with independent-particle optics (6 atoms, 588 k-points, 147-point k-mesh for the optics, 98 bands, k·p interpolation between the k-points): 45 s on 4 vCPUs (Intel Xeon)."]}}